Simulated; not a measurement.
{"formula": "Ra2TeS", "space_group": "R-3m", "property": "relaxed structure and formation energy", "method": {"name": "r²SCAN+rVV10", "program": "dft", "known_error": "On compounds with a large volume per atom in our tests, it missed measured formation enthalpies by 0.06 eV per atom and volumes by 1.7% on average."}, "notes": ["A learned potential took the relaxation's first steps, and DFT finished it. No distortion of lower symmetry was looked for, except any that an order of spins or orbitals brings, so the crystal may be unstable against one.", "The values with spin–orbit coupling rest on a further run, with no atom moved. All the others leave it out.", "The hull is built from a list of measured and predicted phases of these elements, in the same method. Most of those were relaxed by a learned potential and then loosely by DFT, which in a few left the potential's cell as it was.", "The formation energy is relative to bcc Ra, trigonal Te and orthorhombic S₈.", "Our list of phases has no other structure of this formula, so none was compared.", "Nearly all the compounds of Ra from which the hull is built are copies of like elements' compounds, so a missing competing phase is likelier than usual.", "Radium has no stable isotope, so this crystal is radioactive.", "The gap in r²SCAN+rVV10 is typically 20 to 30% too narrow, by our tests.", "With spin–orbit coupling a gap in r²SCAN+rVV10 is usually too narrow, so it needn't be nearer the real one than the gap without."], "structure": {"cell": {"a": 4.863, "c": 23.978}, "sites": [["Ra", "6c", 0, 0, 0.2424], ["Te", "3a", 0, 0, 0], ["S", "3b", 0, 0, 0.5]], "relaxed_in": "r²SCAN+rVV10", "before_relaxation": {"source": "a guess, made by putting other elements into another crystal's structure, with its cell estimated from like compounds, by learned potentials and a fit to DFT's volumes", "space_group": "R-3m", "cell": {"a": 4.899, "c": 24.092}, "sites": [["Ra", "6c", 0, 0, 0.2417], ["Te", "3a", 0, 0, 0], ["S", "3b", 0, 0, 0.5]]}}, "values": {"formation_energy_eV_per_atom": -2.113, "energy_above_hull_meV_per_atom": 28, "cohesive_energy_eV_per_atom": 4.35, "band_gap_eV": 2.13, "gap_is_direct": false, "least_direct_gap_eV": 2.34, "density_g_per_cm3": 6.2, "volume_Å3_per_atom": 40.93, "magnetic_order": "none", "formation_energy_with_spin_orbit_eV_per_atom": -2.111, "band_gap_with_spin_orbit_eV": 1.89, "least_direct_gap_with_spin_orbit_eV": 2.13, "dimensions_of_bonding": 3, "is_polar": false, "nearest_neighbours_Å": {"Ra–S": 3.34, "Ra–Te": 3.56}, "neighbours": {"Ra": "3 S at 3.34 Å and 3 Te at 3.56 Å [RaS₃Te₃ octahedron, angles 86 to 93°]", "Te": "6 Ra at 3.56 Å", "S": "6 Ra at 3.34 Å"}, "lowest_mixture_of_other_formulas": [{"formula": "RaS", "space_group": "Fm-3m", "share_of_atoms": 0.5, "formation_energy_eV_per_atom": -2.289, "structure_is_by_analogy": true}, {"formula": "RaTe", "space_group": "Fm-3m", "share_of_atoms": 0.5, "formation_energy_eV_per_atom": -1.994, "structure_is_by_analogy": true}], "energy_above_that_mixture_meV_per_atom": 28}, "notes_on_the_results": {"notes": ["Through its 3 Te and 3 S, Ra shares edges with 12 Ra, and corners with 6 Ra (Ra–S/Te–Ra 180°).", "The relaxed crystal is itself among the listed phases, one built by analogy with a form of Ba₂TeS.", "No moments survive from a start with parallel spins.", "The band gap is indirect, from Γ to the zone-boundary point k = (0, 0.5, 1). The least direct gap lies at the zone-boundary point k = (0, 0.5, 1). Here k is in the reciprocal axes of the conventional cell."]}, "run_times": {"relaxation_and_ground_state": ["The learned potential PET-MAD, first guess at the structure, which DFT may not use (4 atoms): 14 s on 4 vCPUs (AMD EPYC).", "r²SCAN+rVV10 single point, 2 runs (4 atoms): 17 s (32 k-points) and 27 s (64 k-points, spin-polarised) on 4 vCPUs (Intel Xeon).", "r²SCAN+rVV10 relaxation, 2 runs (4 atoms): 54 s (256 k-points, 3 steps) and 1.7 min (64 k-points, 8 steps) on 4 vCPUs (Intel Xeon).", "r²SCAN+rVV10 single point with band energies, 2 runs (4 atoms, 64 k-points): 15 s (bands at 9 k-points) and 23 s (bands at 48 k-points) on 4 vCPUs (Intel Xeon).", "r²SCAN+rVV10+SOC single point with band energies (4 atoms, 32 k-points, bands at 9 k-points): 62 s on 4 vCPUs (Intel Xeon).", "r²SCAN+rVV10+SOC single point with band energies (4 atoms, 32 k-points, with a search for the band edges over many further k-points): 47 s on 16 vCPUs (Intel Xeon).", "Together these used 33 vCPU-minutes."]}}